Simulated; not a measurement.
{"formula": "Ni4PdAlP", "space_group": "P4/mmm", "property": "surface energy and work function", "of": {"face": "(1 0 0)", "terminations": ["Ni2Al, with Ni2PdP at 1.81 Å beneath it as cut", "Ni2PdP, with Ni2Al at 1.81 Å beneath it as cut"]}, "method": {"name": "r²SCAN on a slab", "program": "dft", "known_error": "In our r²SCAN tests, work functions were 0.2 eV too low on average and up to 0.7 (37 faces of 16 crystals), and five elements' mean surface energies within 21% of measurement; compounds' are untested."}, "notes": ["The slab has no spin, so any moment that Ni would take up at the face is left out.", "The surface stress is rough: in our test on one face of a metal, it went from 0.8 to 1.9 N/m with the mesh and the thickness.", "The slab's two sides differ, so its energy and stress are their means, and any pair of numbers is in the order of the terminations.", "The slab is bare and stoichiometric. A learned potential (PET-OMat) chose its cut and starting positions, from which r²SCAN relaxed it, with its middle held. A reconstruction may have been missed, and no other thickness was tried."], "structure": {"cell": {"a": 3.617, "c": 6.359}, "sites": [["Ni", "4i", 0, 0.5, 0.298], ["Pd", "1a", 0, 0, 0], ["Al", "1c", 0.5, 0.5, 0], ["P", "1b", 0, 0, 0.5]], "relaxed_in": "r²SCAN", "starting_structure": "a calculated one from the Open Quantum Materials Database", "slab": {"atoms": 28, "thickness_A": 14.5, "surface_cell": {"a": 3.62, "b": 6.36, "gamma": 90.0}}}, "values": {"mean_surface_energy_J_per_m2": 2.15, "work_function_eV": [4.43, 4.9], "mean_tensile_surface_stress_averaged_over_directions_N_per_m": 1.7, "outer_atoms_move_out_from_slab_middle_A": [{"Ni": -0.07, "Al": -0.08}, {"Ni": -0.11, "Pd": -0.02, "P": 0.01}]}, "ground_state": {"method": "r²SCAN", "program": "dft", "energy_above_hull_meV_per_atom": 0, "magnetic_order": "none"}, "notes_on_the_results": {"notes": ["The cut breaks 17.4 Ni–Ni (2.56 Å), 8.7 Ni–Al (2.62 Å), 8.7 Ni–P (2.22 Å), 8.7 Ni–Pd (2.62 Å) and 8.7 Pd–Al (2.56 Å) bonds per nm², for the two new faces together.", "Another cut of this face gives 2.17 J/m²."]}, "run_times": {"this_property": ["The learned potential PET-OMat, first guess at the structure, which DFT may not use (7 atoms): 8 s on 4 vCPUs (AMD EPYC).", "The learned potential PET-OMat, screening and relaxations of candidate slabs, 4 runs (at most 112 atoms): from 45 s (1 face) to 3.3 min (13 faces) on 16 vCPUs, summing to 6.1 min.", "r²SCAN relaxation in a fixed cell, 5 runs (cell with vacuum, 4 steps): from 19 s (28 atoms, 64 k-points) to 2.4 min (56 atoms, 30 k-points) on 16 vCPUs, summing to 4.7 min.", "r²SCAN single point, 8 runs: from 9 s (14 atoms, 11×11×11 k-mesh) to 1.8 min (56 atoms, 60 k-points, cell with vacuum) on 16 vCPUs, summing to 6.2 min.", "r²SCAN single point, 2 runs (7 atoms): 37 s (2,430 k-points) and 60 s (2,520 k-points) on 4 vCPUs (Intel Xeon).", "Together these used 4.7 vCPU-hours.", "These runs were for 5 cuts of its faces together."]}}